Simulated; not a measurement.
{"formula": "Ba6In2O", "space_group": "P2_1/c", "property": "electric field gradients and quadrupole couplings", "method": {"name": "r²SCAN", "program": "dft", "known_error": "In our tests on 74 crystals, none a known magnet or with a U, 83 quadrupole couplings lay typically 10% from the measured ones, but small ones can be far off, and in four salts with nearly degenerate d orbitals Fe's Mössbauer splittings were mostly 1.6 to 3 times too large."}, "notes": ["The gradients are for atoms at rest. Vzz is the tensor's principal value of largest size. A coupling is the size of eQVzz/h, for the isotope's tabulated quadrupole moment Q (Stone, IAEA, INDC(NDS)-0833, 2021). A site's number counts its element's sites in the structure's order.", "Spin–orbit coupling is left out, which can move the gradients at and beside In. In our tests it moved some heavy elements' by next to nothing, and Bi's in Bi₂Se₃ by over half.", "The gradients are those of the magnetic state, whose order, uneven filling of the orbitals or slight distortion can give a site a gradient or an asymmetry that the structure's symmetry forbids. Where it makes a site's atoms differ, the largest is given. An NQR line leaves out the hyperfine field of that order, which would split it.", "The remaining notes are on the crystal's structure and ground state.", "r²SCAN can give a metal moments that are too large, or that the real one lacks, and can choose the wrong order."], "caution": "Some of these results are doubtful; see the notes after them.", "values": {"sites": {"Ba1": {"Vzz_1e21_V_per_m2": 4.76, "asymmetry": 0.63, "isotope": "137Ba", "quadrupole_coupling_size_MHz": 27.2, "highest_NQR_line_MHz": 14.4}, "Ba2": {"Vzz_1e21_V_per_m2": -4.67, "asymmetry": 0.81, "isotope": "137Ba", "quadrupole_coupling_size_MHz": 26.7, "highest_NQR_line_MHz": 14.7}, "Ba3": {"Vzz_1e21_V_per_m2": 4.26, "asymmetry": 0.56, "isotope": "137Ba", "quadrupole_coupling_size_MHz": 24.3, "highest_NQR_line_MHz": 12.8}, "In": {"Vzz_1e21_V_per_m2": -2.77, "asymmetry": 0.59, "Vzz_axis": "at 71° to its shortest bond (to Ba)", "isotope": "115In", "quadrupole_coupling_size_MHz": 51.7, "highest_NQR_line_MHz": 8.37}, "O": {"Vzz_1e21_V_per_m2": -0.22, "asymmetry": 0.91, "isotope": "17O", "quadrupole_coupling_size_MHz": 0.137, "highest_NQR_line_MHz": 0.037}}}, "structure": {"cell": {"a": 8.001, "b": 7.983, "c": 13.874, "beta": 125.32}, "sites": [["Ba", "4e", 0.1576, 0.0043, 0.2369], ["Ba", "4e", 0.2573, 0.743, 0.0395], ["Ba", "4e", 0.2977, 0.2212, 0.0411], ["In", "4e", 0.2587, 0.0208, 0.7487], ["O", "2a", 0, 0, 0]], "relaxed_in": "r²SCAN", "starting_structure": "a calculated one from the Alexandria database"}, "ground_state": {"method": "r²SCAN", "program": "dft", "energy_above_hull_meV_per_atom": 25, "magnetic_order": "ferromagnetic", "kind_of_order_is_decided_in_this_method": false}, "notes_on_the_results": {"notes": ["At In, a coarser mesh of k-points changes the gradient by 5%.", "By Löwdin's projections, In's p orbital along the axis of Vzz holds 0.83 electrons, and the two across it 0.79 each on average. These counts move charge from anions to cations, so they compare only between sites with like neighbours, and to about 0.03 electron. In our tests an imbalance of under 0.2 electron followed the gradient poorly.", "At Ba1, Ba2, Ba3 and O, a coarser mesh of k-points may change the gradient by up to a quarter, or by 0.04 × 10²¹ V/m² where it is small.", "Where the asymmetry is near 1, Vzz's sign and axis say little.", "The remaining notes are on the crystal's structure and ground state.", "The magnetic order is undecided, since no order with opposed spins was tried."]}, "run_times": {"this_property": ["r²SCAN single point with electric field gradients, 2 runs (18 atoms, spin-polarised): 93 s (120 k-points) and 3.2 min (280 k-points) on 16 vCPUs (AMD EPYC).", "r²SCAN single point (18 atoms, 126 k-points, spin-polarised): 2.1 min on 16 vCPUs (AMD EPYC).", "Together these used 1.8 vCPU-hours."]}}